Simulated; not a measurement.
{"formula": "Ni2P2O7", "space_group": "P2_1/c", "property": "magnetic ground state among collinear orders", "method": {"name": "r²SCAN+U (U = 2.4 eV on Ni)", "program": "dft", "known_error": "On oxides and halides with a U in our tests, it told rightly whether a magnet has a net moment or is an antiferromagnet in 158 of 184, missed measured ordered moments by 0.3 μB on average, and gave an order to 10 of 11 that really have none. Its competing phases and elements may have used one too. Put on one zero, their energies agreed within 0.13 meV per atom in nine of ten, but about one magnetic run in fifty ended in another state."}, "notes": ["The moments are spins alone, and a site's is that within a sphere whose radius is about 0.4 of its atom's shortest bond.", "A label such as O2 counts that element's sites, in the structure's order.", "In our tests on oxides of divalent Mn or Ni, the gap in r²SCAN with a U was mostly too narrow, by up to 1.8 eV."], "caution": "Some of these results are doubtful; see the notes after them.", "values": {"magnetic_order": "antiferromagnetic", "kind_of_order_is_decided_in_this_method": true, "net_moment_μB_per_formula_unit": 0.0, "site_moments_μB": {"Ni": [1.74, -1.74], "O2": [0.05, -0.05], "O4": [0.05, -0.05]}, "list_of_orders": [{"order": "spins opposed in all of the Ni–Ni pairs at 3.20 Å, all at 3.36 Å and all at 4.47 Å", "energy_meV_per_magnetic_atom": -3.0}, {"order": "the ground state's order (spins opposed in none of the Ni–Ni pairs at 3.20 Å, all at 3.36 Å and none at 4.47 Å)", "energy_meV_per_magnetic_atom": -3.0}, {"order": "spins opposed in none of the Ni–Ni pairs at 3.20 Å, all at 3.36 Å and all at 4.47 Å", "energy_meV_per_magnetic_atom": -2.6}, {"order": "spins opposed in half of the Ni–Ni pairs at 3.20 Å, none at 3.36 Å and none at 4.47 Å", "energy_meV_per_magnetic_atom": -1.8}, {"order": "parallel spins", "energy_meV_per_magnetic_atom": 0}]}, "structure": {"cell": {"a": 4.474, "b": 9.902, "c": 5.209, "beta": 97.39}, "sites": [["Ni", "4e", 0.4031, 0.1565, 0.5818], ["P", "4e", 0.1426, 0.6119, 0.3428], ["O", "2a", 0, 0, 0], ["O", "4e", 0.1165, 0.2046, 0.2605], ["O", "4e", 0.2864, 0.5425, 0.1271], ["O", "4e", 0.3817, 0.6788, 0.5369]], "relaxed_in": "r²SCAN+U (U = 2.4 eV on Ni)", "starting_structure": "a measured one from the Crystallography Open Database"}, "ground_state": {"method": "r²SCAN+U", "program": "dft", "energy_above_hull_meV_per_atom": 0}, "notes_on_the_results": {"notes": ["By their coarse meshes of k-points, the list's energies can be several meV off.", "Spins are parallel out to 3.20 Å, and opposed in all of the Ni–Ni pairs at 3.36 Å and in none at 4.47 Å. The spins form (010) layers 1.9 to 3.1 Å apart, two up and two down.", "This is the lowest state found from 14 collinear starts. The list's distances and energies, per Ni, are from rougher runs with fewer k-points, on the structure relaxed from parallel spins. With the full k-points, and relaxed only where that promised a gain, this state lies 3.0 meV per Ni below parallel spins. Relaxing this order promised next to no gain, so its structure is the one to which the parallel start relaxed. The list leaves out further states, from −1.6 up."]}}